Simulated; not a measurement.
{"formula": "La2TiPd3Sn4", "space_group": "P-4m2", "property": "relaxed structure and formation energy", "method": {"name": "r²SCAN", "program": "dft", "known_error": "On alloys and other crystals with few anions or none in our tests, it missed measured formation enthalpies by 0.05 eV per atom and volumes by 1.5% on average. Its competing phases and elements may have used any of our builds. Put on one zero, their energies agreed within 0.13 meV per atom in nine of ten, but about one magnetic run in fifty ended in another state."}, "notes": ["A learned potential took the relaxation's first steps, and DFT finished it. No distortion of lower symmetry was looked for, except any that an order of spins or orbitals brings, so the crystal may be unstable against one.", "The values with spin–orbit coupling rest on a further run, with no atom moved and the spins started along c. All the others leave it out.", "The hull is built from a list of measured and predicted phases of these elements, in the same method. Most of those were relaxed by a learned potential and then loosely by DFT, which in a few left the potential's cell as it was.", "In our tests the cohesive energies of 22 transition metals missed by 0.4 eV per atom on average, and a compound carries its elements' errors in proportion.", "The states at the Fermi level are averaged over about 0.1 eV.", "A label such as Pd1 counts that element's sites, in the structure's order.", "Our list of phases has no other structure of this formula, so none was compared.", "r²SCAN puts grey tin, the reference for Sn, about 0.1 eV per atom too far below white tin, the metal (against the real difference in Mehl et al., arXiv:2010.07168). So a metal's formation energy can be about 0.1 eV too high for each Sn atom, as our fit to measured intermetallics also finds, with a wide scatter. That changes its energy above the hull only where elemental Sn is a competing phase."], "caution": "Some of these results are doubtful; see the notes after them.", "structure": {"cell": {"a": 4.472, "c": 11.55}, "sites": [["La", "2g", 0, 0.5, 0.2542], ["Ti", "1a", 0, 0, 0], ["Pd", "1b", 0.5, 0.5, 0], ["Pd", "2g", 0, 0.5, 0.6311], ["Sn", "1c", 0.5, 0.5, 0.5], ["Sn", "1d", 0, 0, 0.5], ["Sn", "2g", 0, 0.5, 0.8617]], "relaxed_in": "r²SCAN", "before_relaxation": {"source": "a calculated one from the Alexandria database", "space_group": "P-4m2", "cell": {"a": 4.484, "c": 11.628}, "sites": [["La", "2g", 0, 0.5, 0.2535], ["Ti", "1a", 0, 0, 0], ["Pd", "1b", 0.5, 0.5, 0], ["Pd", "2g", 0, 0.5, 0.6329], ["Sn", "1c", 0.5, 0.5, 0.5], ["Sn", "1d", 0, 0, 0.5], ["Sn", "2g", 0, 0.5, 0.8619]]}}, "values": {"formation_energy_eV_per_atom": -0.78, "energy_above_hull_meV_per_atom": 47, "cohesive_energy_eV_per_atom": 4.57, "band_gap_eV": 0.0, "states_at_fermi_level_per_eV_per_atom": 0.42, "unenhanced_sommerfeld_coefficient_mJ_per_K2_per_mol_of_atoms": 0.98, "density_g_per_cm3": 8.05, "volume_Å3_per_atom": 23.1, "magnetic_order": "antiferromagnetic", "kind_of_order_is_decided_in_this_method": true, "net_moment_μB_per_formula_unit": 0.0, "formation_energy_with_spin_orbit_eV_per_atom": -0.778, "band_gap_with_spin_orbit_eV": 0.0, "states_at_fermi_level_with_spin_orbit_per_eV_per_atom": 0.42, "dimensions_of_bonding": 3, "is_polar": false, "nearest_neighbours_Å": {"Pd–Sn": 2.66, "Ti–Sn": 2.75, "La–Pd": 3.43}, "neighbours": {"La": "6 Pd (4 at 3.43 and 2 at 3.69 Å), 8 Sn (4 at 3.43 and 4 at 3.61 Å) and 2 Ti at 3.69 Å", "Ti": "4 Sn at 2.75 Å, 4 Pd at 3.16 Å and 4 La at 3.69 Å", "Pd1": "4 Sn at 2.75 Å, 4 Ti at 3.16 Å and 4 La at 3.69 Å", "Pd2": "5 Sn (1 at 2.66 and 4 at 2.70 Å) and 4 La at 3.43 Å", "Sn1 and Sn2": "4 Pd at 2.70 Å, 4 Sn at 3.16 Å and 4 La at 3.61 Å [distorted cuboctahedron]", "Sn3": "3 Pd (1 at 2.66 and 2 at 2.75 Å), 2 Ti at 2.75 Å and 4 La at 3.43 Å"}, "lowest_mixture_of_other_formulas": [{"formula": "La3Pd4Sn6", "space_group": "Pnma", "share_of_atoms": 0.371, "formation_energy_eV_per_atom": -0.867, "structure_is_from": "the Materials Project"}, {"formula": "TiPdSn", "space_group": "F-43m", "share_of_atoms": 0.3, "formation_energy_eV_per_atom": -0.635, "structure_is_from": "the Materials Project"}, {"formula": "LaPdSn", "space_group": "P-62m", "share_of_atoms": 0.171, "formation_energy_eV_per_atom": -0.985, "structure_is_from": "the Materials Project"}, {"formula": "La4Pd2Sn5", "space_group": "C2/m", "share_of_atoms": 0.157, "formation_energy_eV_per_atom": -0.923, "structure_is_by_analogy": true}], "energy_above_that_mixture_meV_per_atom": 47}, "notes_on_the_results": {"notes": ["The formation energy is relative to double hcp La, ω-Ti (lower in r²SCAN than its usual form), fcc Pd (ferromagnetic in r²SCAN, unlike the real metal; the moments lower that metal by about 10 meV per Pd atom) and grey Sn.", "Only some starts reach its moments, and DFT often gives such a metal moments that the real one lacks, so this one's may not be real."]}, "run_times": {"relaxation_and_ground_state": ["The learned potential PET-MAD, first guess at the structure, which DFT may not use (10 atoms): 17 s on 4 vCPUs (AMD EPYC).", "r²SCAN single point, 10 runs: from 13 s (10 atoms, 128 k-points, light settings) to 54 s (20 atoms, 64 k-points, spin-polarised, light settings) on 4 vCPUs (AMD EPYC), summing to 5.3 min.", "r²SCAN single point, 3 runs (20 atoms, spin-polarised): from 25 s (64 k-points, light settings) to 50 s (192 k-points) on 16 vCPUs (AMD EPYC), summing to 1.7 min.", "r²SCAN relaxation, 2 runs (10 atoms, 196 k-points): 9 s (2 steps) and 10 s (5 steps) on 16 vCPUs (AMD EPYC).", "r²SCAN single point with band energies (20 atoms, 192 k-points, bands at 78 k-points, spin-polarised): 88 s on 16 vCPUs (AMD EPYC).", "r²SCAN single point with density of states (20 atoms, 75 k-points, 600-point k-mesh for the density of states, spin-polarised): 52 s on 16 vCPUs (AMD EPYC).", "r²SCAN+SOC single point with density of states (20 atoms, 75 k-points, 600-point k-mesh for the density of states): 2.0 min on 16 vCPUs (AMD EPYC).", "Together these used 2.1 vCPU-hours."]}}